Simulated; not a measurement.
{"material": "amorphous MgAl₂O₄", "defect": "interstitial B", "method": "These results are calculated by density functional theory, in the hybrid HSE06 unless a key names another functional. The film is modelled by 6 periodic cells, with no surface, which were chosen from 8 for a low energy and a wide gap. First the learned potential PET-MAD-S 1.6 quenched them from the melt at about 60 K/ps, with springs to keep hot anions from pairing. r²SCAN then aged each by keeping whichever of over 100 local disturbances lowered it, and r²SCAN+rVV10 relaxed it to zero stress. Plain r²SCAN then relaxed its atoms once more. Each site is a random hollow of a cell. The film only relaxes about the defect, and isn't melted or annealed with it, so an impurity that was there during growth may be bonded otherwise. The search can move the defect by a bond or more, and to another place at each charge. Our plane-wave PAW DFT code relaxed each charge at fixed volume and spin, first in r²SCAN (500 eV) from distorted starts and from the neighbouring charges' structures, and then in HSE06 (450 eV) from the best of those, at the k-point (¼, ¼, ¼), with Γ too for the band edges. Spin–orbit coupling and zero-point motion are left out. Charged cells have Kumagai and Oba's correction, and vertical levels that of Gake et al., both in our own code, with the film's dielectric constants from perturbation theory in r²SCAN, at Γ in one to three of its cells.", "known_error": "In our tests, mostly on vacancies, H and main-group guests in oxides and nitrides, a site's thermodynamic level in HSE06 moved by 0.05 eV in VASP at the same structures (root mean square), by 0.2 in a cell four times as large, and by 0.2 with 60% more starts, which moved a mean of six sites by 0.1. Most hardly moved, and a few by 1 eV or more. Those starts moved HSE06's vertical levels by 0.4 eV, and formation energies in both HSE06 and r²SCAN by 0.2, apart from two sites in Si₃N₄. Where we compared them, HSE06's gaps of such cells lay from about 1.5 eV under measured ones (SiO₂ and AlN) to about 1 over (Nb₂O₅), so whether a level near an edge is in a real film's gap isn't settled.", "check_against_measurements": "In HSE06, eleven vertical levels in amorphous oxides were 0.9 eV from measured absorption, photoemission and detrapping energies (root mean square), which misses our bar of 0.6, though an absorption also has the attraction that these leave out. The error in a change was 1.2 eV, against 2.1 for predicting none. HSE06's thermodynamic levels in two silicate glasses failed against redox potentials in melts: under 80% of pairs were in order, and changes were worse than predicting none. A melt compensates each charge and these cells don't, and the errors follow the defect's charge, by about 1 eV for each unit.", "warnings": [], "definitions": "A level is the Fermi level at which two relaxed charges are equal in energy, whatever barrier lies between them. A vertical level keeps the atoms of its first charge, and has no attraction between electron and hole. Each method's edges are its own highest filled and lowest empty levels of the same cell with nothing added. They can be tail states, and they and the film's own traps can lie on the miscoordinated atoms that a fast quench leaves. U is the level at which a charge gains an electron less that at which it loses one. It is given only at sites where every carrier is on or beside the defect, and the spin on the B changes in both steps with no bond between anions made or broken, so its mean needn't be the difference of the mean levels. A carrier counts as spread if under about half of it lies in a sphere of 15 atoms' volume. So small a cell can't hold a shallow, hydrogen-like state. A state with no unpaired electron is spin-restricted. Each method has its own state of each charge, which is the lowest that it found, except that one with a spread carrier has to be 0.7 eV lower to count, and one with a carrier trapped elsewhere 0.5 eV. Charges that weren't tried can be lower, as the film itself can trap further carriers. A bond is any contact within 0.45 Å of the covalent radii's sum that no third atom bridges at over 80°. Formation energies have the Fermi level at the method's own valence edge, and exchange atoms with α-rhombohedral B. They leave out what the glass itself gained, where undoing the defect shows a gain. If the B held all the change, its formal valence would be the charge.", "charges_tried": ["+3", "+2", "+1"], "sites": 6, "levels": [{"charges": "+3/+2", "above_valence_edge_in_hse06_ev": {"mean": 4.44, "standard_deviation": 0.46, "sites": 6}, "below_conduction_edge_in_hse06_ev": {"mean": 0.73, "standard_deviation": 0.46, "sites": 6}, "above_valence_edge_by_site_in_hse06_ev": [4.1, 5.12, 3.8, 4.42, 4.58, 4.65], "above_valence_edge_where_all_carriers_are_on_or_beside_the_defect_in_hse06_ev": {"mean": 4.36, "standard_deviation": 0.57, "sites": 4}, "above_valence_edge_in_r2scan_ev": {"mean": 3.51, "standard_deviation": 0.47, "sites": 6}, "notes_on_hse06": ["At 2 of the 6 sites a carrier lies mainly on the film's atoms beyond the defect's first neighbours at charge +2, in a trap that the film has anyway or that the defect made."]}, {"charges": "+2/+1", "above_valence_edge_in_hse06_ev": {"mean": 3.34, "standard_deviation": 0.29, "sites": 6}, "below_conduction_edge_in_hse06_ev": {"mean": 1.83, "standard_deviation": 0.41, "sites": 6}, "above_valence_edge_by_site_in_hse06_ev": [2.89, 3.24, 3.2, 3.45, 3.58, 3.69], "above_valence_edge_where_all_carriers_are_on_or_beside_the_defect_in_hse06_ev": {"mean": 3.2, "standard_deviation": 0.23, "sites": 4}, "above_valence_edge_in_r2scan_ev": {"mean": 2.53, "standard_deviation": 0.26, "sites": 6}, "notes_on_hse06": ["At 2 of the 6 sites a carrier lies mainly on the film's atoms beyond the defect's first neighbours at charge +2, in a trap that the film has anyway or that the defect made."]}, {"charges": "+3/+1", "above_valence_edge_in_hse06_ev": {"mean": 3.89, "standard_deviation": 0.32, "sites": 6}, "below_conduction_edge_in_hse06_ev": {"mean": 1.28, "standard_deviation": 0.38, "sites": 6}, "above_valence_edge_by_site_in_hse06_ev": [3.49, 4.18, 3.5, 3.94, 4.08, 4.17], "above_valence_edge_in_r2scan_ev": {"mean": 3.02, "standard_deviation": 0.33, "sites": 6}}], "vertical_levels": [{"from_charge": "+2", "to_charge": "+3", "above_valence_edge_in_hse06_ev": {"mean": 1.55, "standard_deviation": 0.5, "sites": 4}, "below_conduction_edge_in_hse06_ev": {"mean": 3.68, "standard_deviation": 0.58, "sites": 4}, "above_valence_edge_by_site_in_hse06_ev": [1.65, 1.17, 1.16, 2.21, null, null], "notes_on_hse06": ["At 2 of the 6 sites there is no value, as a carrier lay away from the defect, the orbital nearest the gap wasn't the defect's, the changed state wasn't found on it, or a calculation failed. The mean leaves such sites out."]}, {"from_charge": "+1", "to_charge": "+2", "above_valence_edge_in_hse06_ev": {"mean": 0.39, "standard_deviation": 0.5, "sites": 6}, "below_conduction_edge_in_hse06_ev": {"mean": 4.79, "standard_deviation": 0.64, "sites": 6}, "above_valence_edge_by_site_in_hse06_ev": [-0.19, -0.19, 0.3, 0.83, 0.6, 0.97], "notes_on_hse06": ["At 2 of the 6 sites it lies within the valence band."]}], "u_by_charge_in_hse06_ev": {"+2": {"mean": -1.16, "standard_deviation": 0.54, "sites": 4}}, "states_in_hse06": [{"charge": "+3", "sites_where_it_is_the_lowest_of_the_charges_tried_somewhere_in_the_gap": 6, "sites_by_unpaired_electrons": {"0": 6}, "bonds_of_the_added_B": {"O": {"mean_number": 3.0, "mean_length_angstrom": 1.37}}, "formation_energy_in_r2scan_ev": {"mean": -5.97, "standard_deviation": 0.45, "sites": 6}}, {"charge": "+2", "sites_by_where_its_carriers_lie": {"on or beside the defect": 4, "some trapped elsewhere in the film": 2}, "sites_where_it_is_the_lowest_of_the_charges_tried_somewhere_in_the_gap": 0, "sites_by_unpaired_electrons": {"1": 6}, "sites_by_element_with_most_spin": {"B": 4, "Mg": 1, "Al": 1}, "the_guests_spin_and_bonds_are_of": "the 4 of these sites with no carrier elsewhere", "spin_on_the_added_B_where_the_state_has_unpaired_electrons": {"mean": 0.48, "standard_deviation": 0.08, "sites": 4}, "bonds_of_the_added_B": {"O": {"mean_number": 3.0, "mean_length_angstrom": 1.45}, "Mg": {"mean_number": 0.2, "mean_length_angstrom": 2.32}}, "formation_energy_in_r2scan_ev": {"mean": -2.46, "standard_deviation": 0.3, "sites": 6}}, {"charge": "+1", "sites_by_where_its_carriers_lie": {"on or beside the defect": 6}, "sites_where_it_is_the_lowest_of_the_charges_tried_somewhere_in_the_gap": 6, "sites_by_unpaired_electrons": {"0": 6}, "bonds_of_the_added_B": {"O": {"mean_number": 2.3, "mean_length_angstrom": 1.44}, "Al": {"mean_number": 1.0, "mean_length_angstrom": 2.14}}, "formation_energy_in_r2scan_ev": {"mean": 0.07, "standard_deviation": 0.37, "sites": 6}}], "film": {"cells": 6, "atoms_in_a_cell": {"Al": 30, "Mg": 15, "O": 60}, "atoms_of_all_its_cells_by_number_of_bonds_in_r2scan": {"Al": {"4": 115, "5": 57, "6": 8}, "Mg": {"4": 20, "5": 57, "6": 13}, "O": {"2": 4, "3": 202, "4": 148, "5": 6}}, "density_in_r2scan_rvv10_g_per_cm3": 3.08, "static_dielectric_constant_in_r2scan": 8.49, "electronic_dielectric_constant_in_r2scan": 2.8, "gap_in_hse06_ev": 5.17, "gap_in_r2scan_ev": 4.1, "cells_found_to_trap_one_hole_stably_with_nothing_added_in_hse06": "6 of 6", "level_of_that_hole_above_valence_edge_in_hse06_ev": {"mean": 0.69, "standard_deviation": 0.19, "sites": 6}, "cells_found_to_trap_one_electron_stably_with_nothing_added_in_hse06": "1 of 6"}, "run_times": ["a batch of r²SCAN relaxations in our DFT code, 132 runs (105 to 106 atoms): 10 to 545 s each on 16 vCPUs (AMD EPYC).", "a batch of r²SCAN single points in our DFT code, 6 runs (105 atoms): 8 to 11 s each on 16 vCPUs (AMD EPYC).", "a batch of HSE06 relaxations in our DFT code, 32 runs (105 to 106 atoms): 55 to 530 s each on 16 vCPUs (AMD EPYC).", "a batch of HSE06 single points in our DFT code, 12 runs (105 to 106 atoms): 19 to 260 s each on 16 vCPUs (AMD EPYC)."]}